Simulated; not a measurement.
{"formula": "InP", "space_group": "F-43m", "property": "barrier to an ion's migration", "of": {"ion": "In", "charge": 3, "mechanism": "vacancy", "path": "the easiest"}, "method": {"name": "r²SCAN+rVV10 in a supercell, on paths from nudged elastic bands in the learned potential PET-MAD", "program": "The DFT code, with UPET 0.3.1 and ASE 3.30 for the paths"}, "notes": ["The barrier is the least energy, above the lowest form of one isolated vacancy, at which the hops that were found join into an endless path. The energy to make the vacancy, its binding to other defects, and zero-point motion are left out.", "The supercell has 54 atoms and repeats every 12.5 Å, with the crystal's lattice held. The vacancy is made by removing In³⁺, against a uniform background charge, so no polaron goes with it. A real vacancy may take a lower charge than that.", "The potential's own values come from structures that the learned potential PET-MAD relaxed and DFT didn't. The potential was trained on r²SCAN, and has no notion of charge.", "Within one search, any second potential only recalculates the energies, with no atom moved, and its figures aren't given here.", "Fixed settings of the search for hops, unless a run says otherwise: BFGS relaxes the defect's forms to 0.015 eV/Å or for 150 steps, whichever comes first. A band starts with 5 to 9 images between its ends, and has springs of 1 eV/Å² and the improved tangent. FIRE moves it to 0.3 eV/Å or for 25 steps, and then, with its top image climbing and looser limits for the others, to 0.04 eV/Å or for 80 steps. A band that passes a resting place is split there. A top image that hasn't settled is then moved on its own, by BFGS. A hop is given up if its ends relax to other places, if over 0.12 eV/Å is left on its top image, or if an atom jumps over 2.2 Å between images. In a larger cell BFGS relaxes each form and saddle to 0.01 eV/Å or for 110 steps, with a saddle kept from moving along its band. Any band still running 120 minutes into the search is stopped, and so is any relaxation at 180 minutes.", "Fixed settings of DFT's correction of a hop: it takes up to 10 quasi-Newton steps, which start from the potential's force constants and move no atom over 0.2 Å. They end once the next is predicted to change the energy by under 0.02 eV, or 0.06 after the last that is allowed, and that change is added. A saddle whose first forces reach 0.15 eV/Å (rms) is also tested by a step off it."], "caution": "Some of these results are doubtful; see the notes after them.", "values": {"barrier_eV": 1.64, "path_crosses_the_crystal": "in all three directions", "hops_calculated_in_DFT": [{"between": "two In sites", "length_Å": 4.16, "direction": "along ⟨110⟩", "saddle_above_the_lowest_form_eV": 1.64}], "neighbours_of_the_moving_ion": {"at_the_limiting_saddle": "3 P at 2.48 to 2.68 Å, 2 more P at 3.08 Å and 2 In at 3.50 Å", "nearest_other_atom_there": "P at 3.91 Å", "nearest_P_there_had_they_not_moved": "1.99 to 2.85 Å", "nearest_P_when_it_is_on_its_lattice_site": "4 at 2.55 Å"}, "by_the_learned_potential_alone": {"barrier_without_size_correction_eV": null, "energies_along_the_limiting_hop_without_size_correction_eV": [0.0, 0.37, 0.51, 0.8, 0.82, 0.67, 0.4, 0.82, 0.47, 0.13, 0.0], "limiting_hop_bows_by_Å": 0.7}}, "structure": {"cell": {"a": 5.886}, "sites": [["In", "4a", 0, 0, 0], ["P", "4c", 0.25, 0.25, 0.25]], "relaxed_in": "r²SCAN+rVV10", "starting_structure": "a measured one from the Crystallography Open Database"}, "ground_state": {"method": "r²SCAN+rVV10", "program": "dft", "energy_above_hull_meV_per_atom": 0, "magnetic_order": "none"}, "notes_on_the_results": {"notes": ["The barrier isn't corrected for the strain between the defect and its periodic copies, which is often worth 0.1 eV. The potential's correction, from a cell of 324 atoms (21.6 Å), wasn't applied, since the potential is too far from r²SCAN+rVV10 here. By a sum over point charges, the charge's interaction with its copies makes the barrier too high by about 1.6 eV divided by the static permittivity, which wasn't calculated.", "In the potential, and before any correction for the cell's size, the limiting hop has a resting place on the way, 0.43 eV below the saddle.", "On the potential's vacancy and saddle, r²SCAN+rVV10 found forces of 0.23 eV/Å (rms). Relaxing them in r²SCAN+rVV10 moved atoms by up to 0.78 Å. That took 1 step for the vacancy and 9 steps for the saddle.", "The potential's own barrier has no value, since the top of a hop that may decide the barrier changes from 0.82 to 1.41 eV between supercells of 54 and 324 atoms. Taken as they stand, its energies give 0.82 eV in this supercell.", "The search follows a limited number of forms and hops, and can miss a lower path. Of 2 candidate hops, 1 was followed to a saddle.", "The remaining notes are on the crystal's structure and ground state.", "At its size, the gap in r²SCAN+rVV10 is typically 20 to 40% too narrow, by our tests, and can be under half the real one."]}, "run_times": {"this_property": ["The learned potential PET-MAD, relaxations and nudged elastic bands for a vacancy's hops (53 atoms, at least 1 path, minima and saddles relaxed again with 323 atoms): 4.5 min on 16 vCPUs (AMD EPYC).", "The learned potential PET-MAD, finite-difference Hessian to precondition DFT's steps, 2 runs (53 atoms): 34 to 37 s each on 4 vCPUs (AMD EPYC).", "r²SCAN+rVV10 single point, 13 runs (53 atoms, 1 k-point, charged cell): 3.1 to 12 min each on 4 vCPUs, summing to 65 min.", "Together these used 5.6 vCPU-hours."]}}